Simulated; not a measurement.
{"formula": "BaB2S6", "space_group": "Cmce", "property": "electric field gradients and quadrupole couplings", "method": {"name": "r²SCAN", "program": "dft", "known_error": "In our tests on 74 crystals, 83 quadrupole couplings of various elements lay typically 10% from the measured ones, and within 25% four times in five, though small ones can be far off."}, "notes": ["The gradients are for atoms at rest. Vzz is the tensor's principal value of largest size. A coupling is the size of eQVzz/h, for the isotope's tabulated quadrupole moment Q (Stone, IAEA, INDC(NDS)-0833, 2021). A site's number counts its element's sites in the structure's order.", "The remaining notes are on the crystal's structure and ground state.", "The gap in r²SCAN is typically 20 to 30% too narrow, by our tests."], "values": {"sites": {"Ba": {"Vzz_1e21_V_per_m2": -6.53, "asymmetry": 0.42, "isotope": "137Ba", "quadrupole_coupling_size_MHz": 37.3, "highest_NQR_line_MHz": 19.2}, "B": {"Vzz_1e21_V_per_m2": 0.121, "asymmetry": 0.5, "Vzz_axis": "along a", "isotope": "11B", "quadrupole_coupling_size_MHz": 0.118, "highest_NQR_line_MHz": 0.062}, "S1": {"Vzz_1e21_V_per_m2": -12.9, "asymmetry": 0.35, "isotope": "33S", "quadrupole_coupling_size_MHz": 21.7, "highest_NQR_line_MHz": 11.1}, "S2": {"Vzz_1e21_V_per_m2": 23.2, "asymmetry": 0.66, "isotope": "33S", "quadrupole_coupling_size_MHz": 38.9, "highest_NQR_line_MHz": 20.8}}}, "structure": {"cell": {"a": 10.687, "b": 7.316, "c": 9.906}, "sites": [["Ba", "4a", 0, 0, 0], ["B", "8d", 0.3857, 0, 0], ["S", "8f", 0, 0.091, 0.3649], ["S", "16g", 0.2115, 0.1872, 0.5855]], "relaxed_in": "r²SCAN", "starting_structure": "a guess, made by putting other elements into another crystal's structure, and relaxing or resizing it with learned potentials"}, "ground_state": {"method": "r²SCAN", "program": "dft", "energy_above_hull_meV_per_atom": 0, "magnetic_order": "none"}, "notes_on_the_results": {"notes": ["By Löwdin's projections, B's p orbital along the axis of Vzz holds 0.75 electrons, and the two across it 0.78 each on average. These counts move charge from anions to cations, so they compare only between sites with like neighbours, and to about 0.03 electron. In our tests an imbalance of under 0.2 electron followed the gradient poorly."]}, "run_times": {"this_property": ["r²SCAN single point with electric field gradients (18 atoms, 96 k-points): 14 s on 4 vCPUs (AMD EPYC).", "r²SCAN single point (18 atoms, 96 k-points): 17 s on 4 vCPUs (AMD EPYC).", "Together these used 2.1 vCPU-minutes."]}}